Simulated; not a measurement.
{"formula": "Mg14TiVO16", "space_group": "Pmmm", "property": "band gap and magnetic moments under pressure", "method": {"name": "r²SCAN+U (U = 1.4 eV on Ti and 1 eV on V), from cells of slightly less and more volume with the shape and atoms relaxed, at 0 K", "program": "dft", "known_error": "In our tests of r²SCAN on nine mostly stiff crystals without moments, the gap's dE/d ln V was on average 1.0 eV from the measured one and its dE/dP 7 meV per GPa, though a soft crystal's error per GPa can be many times that, and those tests say nothing of a magnet's slopes."}, "notes": ["The remaining notes are on the crystal's structure and ground state.", "In our tests on oxides, the gap in r²SCAN with a U missed measured ones by 0.5 eV on average, and was about as often too wide as too narrow.", "r²SCAN+U can choose the wrong magnetic order, or give one to a crystal that really has none."], "caution": "The crystal's structure or ground state is in some doubt; see the notes after the results.", "structure": {"cell": {"a": 4.229, "b": 8.49, "c": 8.457}, "sites": [["Mg", "1a", 0, 0, 0], ["Mg", "1c", 0, 0, 0.5], ["Mg", "2o", 0.5, 0.2474, 0], ["Mg", "2p", 0.5, 0.2483, 0.5], ["Mg", "2s", 0.5, 0, 0.2499], ["Mg", "2t", 0.5, 0.5, 0.2531], ["Mg", "4u", 0, 0.2478, 0.2494], ["Ti", "1e", 0, 0.5, 0], ["V", "1g", 0, 0.5, 0.5], ["O", "1b", 0.5, 0, 0], ["O", "1d", 0.5, 0, 0.5], ["O", "1f", 0.5, 0.5, 0], ["O", "1h", 0.5, 0.5, 0.5], ["O", "2m", 0, 0.2387, 0], ["O", "2n", 0, 0.2452, 0.5], ["O", "2q", 0, 0, 0.2516], ["O", "2r", 0, 0.5, 0.2506], ["O", "4v", 0.5, 0.2511, 0.2503]], "relaxed_in": "r²SCAN+U (U = 1.4 eV on Ti and 1 eV on V)", "starting_structure": "a calculated one from the Alexandria database"}, "values": {"gap_slope_with_pressure_meV_per_GPa": 37.6, "gap_slope_with_log_volume_eV": -6.29, "least_direct_gap_slope_with_log_volume_eV": null, "log_moment_slope_with_log_volume": 0.14, "hydrostatic_bulk_modulus_GPa": 167}, "ground_state": {"method": "r²SCAN+U", "program": "dft", "energy_above_hull_meV_per_atom": 49, "band_gap_eV": 1.44, "magnetic_order": "antiferromagnetic"}, "notes_on_the_results": {"notes": ["With 2% less and more volume (steps of 0.02 in ln V), and the shape and atoms relaxed, in the same magnetic order, the pressure changes by +3.49 and −3.21 GPa, which is a bulk modulus of 167 GPa. Each 1% of volume changes a by 0.33%, b by 0.34% and c by 0.33%.", "The r²SCAN+U gap changes by +129 meV when squeezed and by −123 meV when stretched, so dE/d ln V is −6.29 eV and dE/dP is 37.6 meV per GPa.", "The least direct gap is given no slope, since the cell folds the bands of a smaller one.", "The integral of the spin density's size, which is 0.16 μB per atom, changes by −0.29% when squeezed and by +0.28% when stretched, so d ln m/d ln V is 0.14.", "The remaining notes are on the crystal's structure and ground state.", "The lowest calculated mixture of competing phases rests on the fitted energy of V, with which that metal's compounds are usually off by 0.1 eV for each of its atoms, and seldom by over 0.3. Alloys and other metal-rich compounds of V are left out in r²SCAN+U, and one of them might lower the mixture."]}, "run_times": {"this_property": ["r²SCAN+U relaxation in a fixed cell, 6 runs (64 atoms, 96 k-points, spin-polarised): from 66 s (1 step) to 3.2 min (3 steps) on 16 vCPUs (Intel Xeon), summing to 11 min.", "r²SCAN+U single point with band energies, 3 runs (64 atoms, 96 k-points, bands at 39 k-points, spin-polarised): 86 s to 2.6 min each on 16 vCPUs (Intel Xeon), summing to 6.4 min.", "Together these used 4.5 vCPU-hours."]}}